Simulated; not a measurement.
{"formula": "CaAgAl3", "space_group": "Cmcm", "property": "Bader charges", "method": {"name": "r²SCAN, with Bader's analysis of the density", "program": "our DFT code", "known_error": "In our tests on over 100 crystals, our DFT code's and VASP's mean charges of an element differed by 0.01 e in the median, and by about 0.3 e at most, in perchlorates, where our DFT code's match a calculation with all the electrons."}, "notes": ["Sites are numbered by element in the order of the structure's list, and are given only where an element's atoms differ by 0.05 e or more.", "A Bader charge is not an oxidation state: in a salt it's usually smaller, and in an alloy it also counts how the atoms share the space.", "Our own script averages the atoms' charges, and gives any maximum of the density on a bond between two like atoms of a non-metal or metalloid to those atoms.", "Electrons between the atoms, as in an electride, count as an atom's unless the density has a maximum there."], "values": {"mean_charges_e": {"Ca": 1.39, "Ag": -2.02, "Al": 0.21}, "charges_of_unlike_sites_e": {"Al1": -0.27, "Al2": 0.45}, "mean_basin_volumes_Å3": {"Ca": 14.6, "Ag": 31.8, "Al": 18.6}}, "structure": {"cell": {"a": 5.917, "b": 11.739, "c": 5.886}, "sites": [["Ca", "4c", 0, 0.2494, 0.25], ["Ag", "4c", 0, 0.6392, 0.25], ["Al", "4c", 0, 0.8579, 0.25], ["Al", "8e", 0.249, 0, 0]], "relaxed_in": "r²SCAN", "starting_structure": "a calculated one from the Open Quantum Materials Database"}, "ground_state": {"method": "r²SCAN", "program": "our DFT code", "energy_above_hull_meV_per_atom": 3, "magnetic_order": "none"}, "run_times": {"this_property": ["Our DFT code, r²SCAN single point with Bader charges (10 atoms, 432 k-points): 36 s on 4 vCPUs (AMD EPYC)."]}}